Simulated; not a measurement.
{"formula": "Ca2In4Sn3", "space_group": "C2/m", "property": "electric field gradients and quadrupole couplings", "method": {"name": "r²SCAN", "program": "dft", "known_error": "In our tests on 74 crystals, 83 quadrupole couplings of various elements lay typically 10% from the measured ones, and within 25% four times in five, though small ones can be far off."}, "notes": ["Spin–orbit coupling is left out, which can move the gradients at and beside In and Sn. In our tests it moved some heavy elements' by next to nothing, and Bi's in Bi₂Se₃ by over half.", "The remaining notes are on the crystal's structure and ground state.", "r²SCAN puts grey tin, the reference for Sn, about 0.1 eV per atom too far below white tin, the metal (against the real difference in Mehl et al., arXiv:2010.07168). So a metal's formation energy can be about 0.1 eV too high for each Sn atom, as our fit to measured intermetallics also finds, with a wide scatter. That changes its energy above the hull only where elemental Sn is a competing phase."], "caution": "Some of these results are doubtful; see the notes after them.", "values": {"sites": null}, "structure": {"cell": {"a": 11.234, "b": 4.311, "c": 10.953, "beta": 113.96}, "sites": [["Ca", "4i", 0.3305, 0, 0.7763], ["In", "4i", 0.0089, 0, 0.6706], ["In", "4i", 0.3373, 0, 0.0993], ["Sn", "2a", 0, 0, 0], ["Sn", "4i", 0.3353, 0, 0.4632]], "relaxed_in": "r²SCAN", "starting_structure": "a calculated one from the Alexandria database"}, "ground_state": {"method": "r²SCAN", "program": "dft", "energy_above_hull_meV_per_atom": 109, "magnetic_order": "none"}, "notes_on_the_results": {"notes": ["The gradients are for atoms at rest. Vzz is the tensor's principal value of largest size, in 10²¹ V/m², and η its asymmetry. C_Q is the size of eQVzz/h, for ¹¹⁵In, which has spin 9/2 and Q = +772 mb (Stone, IAEA, INDC(NDS)-0833, 2021). A site's number counts its element's sites in the structure's order. None is given as a value, since a gradient at In didn't settle.", "At In1, Vzz = +4.20 along c and η = 0.13, so ¹¹⁵In has C_Q = 78.4 MHz and its highest NQR line at 13.1 MHz.", "The gradient at In2 didn't settle, since its Vzz of about +0.46 changes by 0.19 on a coarser mesh of k-points.", "By Löwdin's projections, In1's p orbital along the axis of Vzz holds 0.57 electrons, and the two across it 0.63 each on average. These counts move charge from anions to cations, so they compare only between sites with like neighbours, and to about 0.03 electron. In our tests an imbalance of under 0.2 electron followed the gradient poorly.", "Vzz at other sites: Ca +0.68, Sn1 +22.1, Sn2 +13.4 (with η = 0.81, so of unsure sign).", "At another element's site that isn't called unsure, a coarser mesh of k-points may change the gradient by up to a quarter, or by 0.04 × 10²¹ V/m² where it is small."]}, "run_times": {"this_property": ["r²SCAN single point with electric field gradients, 2 runs (9 atoms): 21 s (864 k-points) and 34 s (1,680 k-points) on 16 vCPUs (AMD EPYC).", "r²SCAN single point (9 atoms, 400 k-points): 14 s on 16 vCPUs (AMD EPYC).", "Together these used 18 vCPU-minutes."]}}